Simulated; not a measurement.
{"formula": "Li3Sc2NpS6", "space_group": "C2/m", "property": "magnetic ground state among collinear orders", "method": {"name": "r²SCAN", "program": "dft", "known_error": "On compounds of Ce, Yb and the actinides in our tests, it told rightly whether a magnet has a net moment or is an antiferromagnet in 29 of 41, and gave moments to 30 of 43 that have no magnetic order."}, "notes": ["The moments are spins alone, and a site's is that within a sphere whose radius is about 0.4 of its atom's shortest bond.", "The values with spin–orbit coupling rest on a further run, with no atom moved and the spins started along c. All the others leave it out. A small change in an actinide's spin doesn't show that the coupling matters little.", "A partly filled 5f shell has several states in r²SCAN, and a calculation can end in one that is up to 0.1 eV per atom above the lowest, with another gap and another ranking of the magnetic orders.", "The moments on neptunium are the spins alone, without the orbital moment, which opposes the spin and is usually as large or larger. The real moments on neptunium, and their order, may be quite different, or they may vanish.", "The fillings of the 5f orbitals in these states weren't compared, so some of the difference between them may not be a coupling of the spins.", "r²SCAN puts the filled 5f levels of neptunium too high and the empty ones too low, so the real gap may be much wider than r²SCAN's."], "caution": "Some of these results are doubtful; see the notes after them.", "structure": {"cell": {"a": 6.601, "b": 11.434, "c": 6.496, "beta": 109.67}, "sites": [["Li", "2a", 0, 0, 0], ["Li", "4g", 0, 0.3282, 0], ["Sc", "4h", 0, 0.1661, 0.5], ["Np", "2d", 0, 0.5, 0.5], ["S", "4i", 0.229, 0, 0.7459], ["S", "8j", 0.2431, 0.1761, 0.2572]], "relaxed_in": "r²SCAN", "starting_structure": "a calculated one from the Alexandria database"}, "values": {"magnetic_order": "antiferromagnetic", "kind_of_order_is_decided_in_this_method": true, "net_moment_μB_per_formula_unit": 0.0, "site_moments_μB": {"Np": [3.55, -3.55]}, "with_spin_orbit": {"sizes_of_spin_moments_μB": {"Np": 3.38}}, "without_it_on_the_same_k_points": {"sizes_of_spin_moments_μB": {"Np": 3.55}}, "list_of_orders": [{"order": "the ground state's order (spins opposed in all of the Np–Np pairs at 6.49 Å, all at 6.59 Å and half at 6.60 Å)", "energy_meV_per_magnetic_atom": -162}, {"order": "spins opposed in all of the Np–Np pairs at 6.49 Å, none at 6.59 Å and none at 6.60 Å", "energy_meV_per_magnetic_atom": -162}, {"order": "spins opposed in none of the Np–Np pairs at 6.49 Å, none at 6.59 Å and all at 6.60 Å", "energy_meV_per_magnetic_atom": -161}, {"order": "spins opposed in none of the Np–Np pairs at 6.49 Å, all at 6.59 Å and half at 6.60 Å", "energy_meV_per_magnetic_atom": -159}, {"order": "parallel spins", "energy_meV_per_magnetic_atom": 0}]}, "ground_state": {"method": "r²SCAN", "program": "dft", "energy_above_hull_meV_per_atom": 26}, "notes_on_the_results": {"notes": ["By their coarse meshes of k-points, the list's energies can be several meV off.", "Spins are opposed in all of the Np–Np pairs at 6.50 Å and in 2/3 at 6.60 Å. The spins form alternating (1 1 −1) layers, 4.8 Å apart. With its spins parallel, the net moment is 4.00 μB per formula unit, which counts the spin outside the spheres too.", "This is the lowest state found from six collinear starts. The list's distances and energies, per Np, are from rougher runs with fewer k-points, on the structure relaxed from parallel spins. With the two compared states relaxed and with the full k-points, this state lies 166 meV per Np below parallel spins. The list leaves out further states, from −0.8 up."]}}